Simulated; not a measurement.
{"formula": "Ac2SnBr8", "space_group": "C2/m", "property": "orbital make-up of the electronic states", "method": {"name": "r²SCAN+rVV10, with Löwdin's projections of the states", "program": "our DFT code", "known_error": "In our tests on 61 crystals, our DFT code and VASP agreed within 0.05 eV on a centre and 1 point on a share nine times in ten, but another choice of orbitals often changes a share by 10 to 60% of itself, and typically moves a centre by 0.1 eV, or by 0.3 for an early metal's d and 0.7 for a metal's p."}, "notes": ["Our DFT code projects the states on free atoms' orbitals, made orthogonal by Löwdin's method, and our own script averages over energy, so counts and shares are approximate.", "A shell's centre is the mean energy of the middle 80% of its filled states, over all its element's atoms, and its marks are the means around their 10% and 90% points. Its count includes its share of the bonds, so a formally empty shell has one too.", "Energies are from the valence-band top, and states are counted down to −12 eV, or −17 for Ac 6d, Sn 5s, Sn 5p and Br 4p. A shell may have gaps between its marks, so its centre is a mean and needn't be a level. Weight in a distant band can pull a mark far out, and the centre too.", "The shares of the highest filled and the lowest empty state are means over any states that are degenerate with them. Those within 0.3 eV can differ, since a flatter band nearby can outweigh that state.", "The rest of the states lies in shells that aren't named, such as most elements' outer s, or in no orbital, as between the atoms. Most metals' empty p shells aren't projected on, so their neighbours' counts and shares take in part of that weight.", "The d shell of Ac is wide enough to take in part of the neighbours' states, so its weight in the filled states can be too high.", "The f shell of Ac is empty in the free atom, so its count is mixed in from other states, and its weight in the filled states depends much on the projection.", "These states are calculated without spin–orbit coupling, which would split Br 4p and Sn 5p.", "The remaining notes are on the crystal's structure and ground state.", "The gap of a halide in r²SCAN+rVV10 is typically 25 to 35% too narrow, by our tests."], "values": {"filled_shells": {"Ac 6d": {"electrons_per_atom": 1.6, "centre_eV": null, "lower_mark_eV": null, "upper_mark_eV": -1.7}, "Ac 5f": {"electrons_per_atom": 0.4, "centre_eV": -2.14, "lower_mark_eV": -3.5, "upper_mark_eV": -1.1}, "Sn 5s": {"electrons_per_atom": 2.0, "centre_eV": -4.78, "lower_mark_eV": -6.8, "upper_mark_eV": -0.1}, "Sn 5p": {"electrons_per_atom": 1.4, "centre_eV": null, "lower_mark_eV": null, "upper_mark_eV": -1.9}, "Br 4p": {"electrons_per_atom": 5.3, "centre_eV": -2.24, "lower_mark_eV": -3.5, "upper_mark_eV": -1.1}}, "shares_within_0.3_eV_of_the_valence_band_top_percent": {"Br 4p": 71, "Sn 5s": 25, "Ac 5f": 1, "Ac 6d": 1, "the rest": 1}, "shares_within_0.3_eV_of_the_conduction_band_bottom_percent": {"Sn 5p": 68, "Ac 6d": 12, "Br 4p": 10, "Ac 5f": 1, "the rest": 10}, "shares_of_the_highest_filled_state_percent": {"Br 4p": 72, "Sn 5s": 25, "Ac 5f": 1, "Ac 6d": 1, "the rest": 1}, "shares_of_the_lowest_empty_state_percent": {"Sn 5p": 65, "Ac 6d": 17, "Br 4p": 8, "the rest": 10}}, "structure": {"cell": {"a": 21.587, "b": 4.45, "c": 7.764, "beta": 89.84}, "sites": [["Ac", "4i", 0.3396, 0, 0.6761], ["Sn", "2a", 0, 0, 0], ["Br", "4i", 0.105, 0, 0.5412], ["Br", "4i", 0.139, 0, 0.0309], ["Br", "4i", 0.2667, 0, 0.3105], ["Br", "4i", 0.4847, 0, 0.7496]], "relaxed_in": "r²SCAN+rVV10", "starting_structure": "a calculated one from the Alexandria database"}, "ground_state": {"method": "r²SCAN+rVV10", "program": "our DFT code", "energy_above_hull_meV_per_atom": 60, "magnetic_order": "none"}, "notes_on_the_results": {"notes": ["Part of Ac 6d lies far down, among the s bands, which pull its lower mark down to −14.5 eV, and can pull its centre too, which comes out at −4.50 eV, so neither is given as a value.", "Part of Sn 5p lies far down, among the s bands, which pull its lower mark down to −13.8 eV, and can pull its centre too, which comes out at −4.10 eV, so neither is given as a value."]}, "run_times": {"this_property": ["Our DFT code, r²SCAN+rVV10 single point with density of states (11 atoms, 144 k-points, 1,183-point k-mesh for the density of states): 41 s on 16 vCPUs (AMD EPYC)."]}}